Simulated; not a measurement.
{"formula": "SrSiO3", "space_group": "P2_12_12_1", "property": "electronic permittivity and Born charges", "method": {"name": "HSE06 perturbation theory, with the ions held, on the structure from r²SCAN", "program": "dft", "known_error": "In our tests of HSE06 on 19 crystals without moments, the electronic permittivity was typically 2% from the measured one, and at worst 35% too low."}, "notes": ["The indices and the reflectance, at normal incidence, hold well below the gap and above the vibrations, and the polarisability is by Clausius and Mossotti's relation. A single permittivity is a mean over directions, and the single index and the reflectance follow from the mean electronic permittivity. The principal indices are listed lowest first, and the birefringence is their spread.", "Tensors have x along a and y in the plane of a and b, and a Born tensor is that of the atom at its site's listed position, with a row for each direction of the field. An element's sites are numbered in the structure's order.", "The structure's stability wasn't tested in HSE06.", "The remaining notes are on the crystal's structure and ground state.", "The gap in r²SCAN is typically 20 to 30% too narrow, by our tests."], "caution": "The crystal's structure or ground state is in some doubt; see the notes after the results.", "structure": {"cell": {"a": 4.415, "b": 5.367, "c": 11.998}, "sites": [["Sr", "4a", 0.2197, 0.1797, 0.3613], ["Si", "4a", 0.1724, 0.8109, 0.5759], ["O", "4a", 0.1947, 0.2812, 0.9521], ["O", "4a", 0.2342, 0.1035, 0.5886], ["O", "4a", 0.2519, 0.6266, 0.6761]], "relaxed_in": "r²SCAN", "starting_structure": "a calculated one from the Open Quantum Materials Database"}, "values": {"electronic_permittivity": 2.67, "refractive_index": 1.64, "principal_refractive_indices": [1.631, 1.635, 1.64], "birefringence": 0.009, "reflectance_below_the_gap": 0.058, "electronic_polarisability_Å3_per_formula_unit": 6.08, "electronic_permittivity_tensor": [[2.69, 0, 0], [0, 2.66, 0], [0, 0, 2.67]], "born_charges_e": [{"site": "Sr", "mean": 2.47, "tensor": [[2.51, 0.01, 0.01], [0.01, 2.42, -0.09], [-0.02, -0.15, 2.48]]}, {"site": "Si", "mean": 2.96, "tensor": [[3.1, 0, -0.09], [0.13, 2.91, -0.01], [0.24, -0.15, 2.89]]}, {"site": "O1", "mean": -1.83, "tensor": [[-2.31, 0.25, -0.56], [0.24, -1.43, 0.22], [-0.44, 0.12, -1.74]]}, {"site": "O2", "mean": -1.81, "tensor": [[-1.75, -0.12, 0.01], [-0.15, -2.18, -0.07], [-0.06, -0.1, -1.5]]}, {"site": "O3", "mean": -1.8, "tensor": [[-1.55, 0.11, -0.08], [0.1, -1.72, 0.15], [-0.14, 0.2, -2.12]]}]}, "measured": ["Measured on SrSiO3 (monoclinic): refractive index 1.637 (at 589 nm, larger of two listed indices).", "Measured on SrSiO3 (monoclinic): refractive index 1.599 (at 589 nm, smaller of two listed indices)."], "ground_state": {"method": "r²SCAN", "program": "dft", "energy_above_hull_meV_per_atom": 45, "magnetic_order": "none"}, "notes_on_the_results": {"notes": ["The remaining notes are on the crystal's structure and ground state.", "The crystal lies 45 meV per atom above another structure of this formula, a measured one (COD 2006166) in space group C2/c."]}, "run_times": {"this_property": ["HSE06 single point (20 atoms, 12 k-points): 15 s on 16 vCPUs (Intel Xeon).", "HSE06 DFPT permittivity and Born charges with their ground state (20 atoms, 12 k-points, further k-points of its own for the field's response): 93 s on 16 vCPUs (Intel Xeon).", "Together these used 29 vCPU-minutes."]}}